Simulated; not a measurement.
{"formula": "CrTaNbO6", "space_group": "P4_2nm", "property": "effective masses", "method": {"name": "r²SCAN+U without spin–orbit coupling or phonons, as the bare bands' conductivity masses, averaged over each edge's carriers at 300 K", "program": "The DFT code and BoltzTraP2 26.3.1", "known_error": "We have no test on magnets, whose masses depend strongly on the functional and the U."}, "notes": ["A carrier's mass is the harmonic mean over directions.", "The distance to the next band is the least at one k-point, among the states within 0.1 eV of the edge.", "The masses are averaged over magnetic domains.", "Spin–orbit coupling on its heavy atoms can change the masses markedly.", "The moments are held in their order, which a real crystal may have lost at 300 K. Another order, even of nearly the same energy, can halve or double a heavy mass.", "Values are capped at 50 mₑ. A heavier mass is only rough, and the interpolation's noise can make it far too light.", "These masses can depend strongly on the U, and with the same U two codes differed by a quarter in one of our tests. Real carriers in such a crystal may hop as small polarons, which are left out.", "The remaining notes are on the crystal's structure and ground state.", "r²SCAN+U can choose the wrong magnetic order, or give one to a crystal that really has none."], "caution": "Some of these results are doubtful; see the notes after them.", "values": {"electron_mass_mₑ": 1.9, "electron_masses_by_direction_mₑ": {"in the ab plane": 1.3, "along c": 33}, "electron_density_of_states_mass_mₑ": 3.3, "effective_density_of_conduction_states_at_300_K_per_cm3": 1.5e+20, "distance_to_the_next_conduction_band_of_its_spin_eV": 0.26, "hole_mass_mₑ": 2.2, "hole_masses_by_direction_mₑ": {"in the ab plane": 1.4, "along c": "over 50"}, "hole_density_of_states_mass_mₑ": 10, "effective_density_of_valence_states_at_300_K_per_cm3": 8.2e+20, "distance_to_the_next_valence_band_of_its_spin_eV": 0.03}, "structure": {"cell": {"a": 4.692, "c": 9.154}, "sites": [["Cr", "2a", 0, 0, 0], ["Ta", "2a", 0, 0, 0.3391], ["Nb", "2a", 0, 0, 0.6646], ["O", "4c", 0.2031, 0.2031, 0.4954], ["O", "4c", 0.1969, 0.1969, 0.1686], ["O", "4c", 0.1995, 0.1995, 0.8368]], "relaxed_in": "r²SCAN+U (U = 1 eV on Cr)", "starting_structure": "a calculated one from the Alexandria database"}, "ground_state": {"method": "r²SCAN+U", "program": "dft", "energy_above_hull_meV_per_atom": 16, "magnetic_order": "antiferromagnetic", "kind_of_order_is_decided_in_this_method": false}, "notes_on_the_results": {"notes": ["Holes: 1.44 mₑ in the ab plane and 1600 along c, with a harmonic mean of 2.16. Their density-of-states mass, with all bands and valleys, is 10.3 mₑ. At the edge's own wavevector, the next band of its spin lies 0.03 eV lower. Among the states within 0.1 eV of the edge, that vertical distance is no smaller.", "The gap of these bands, 0.25 eV, is well under HSE06's, 1.26, but HSE06 can overstate the gaps of such compounds, so either may be the nearer.", "The real crystal may be a metal, without these band edges.", "The magnetic cell is twice as large as the crystal's primitive cell. That folds the bands, so the next band can be the same one, brought from another wavevector.", "The remaining notes are on the crystal's structure and ground state.", "The ground state's band edges weren't searched for again with spin–orbit coupling, so its gap with that may be too wide.", "The crystal has moments on Nb, which has no U, and in our tests on such compounds so narrow a gap in r²SCAN+U was typically a seventh of HSE06's."]}, "run_times": {"this_property": ["r²SCAN+U single point with band energies, 6 runs (36 atoms, 98 k-points, spin-polarised): from 30 s (bands at 1 k-point) to 5.9 min (bands at 320 k-points) on 16 vCPUs (AMD EPYC), summing to 20 min.", "BoltzTraP2, band interpolation and Boltzmann transport (36 atoms, 14 bands, 545 irreducible k-points): 7 s on 4 vCPUs (AMD EPYC).", "Together these used 5.3 vCPU-hours."]}}